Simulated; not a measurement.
{"property": "adsorption energy", "adsorbate": "thiophene", "adsorbate_name": "thiophene", "adsorbate_formula": "C4H4S", "surface": "TiN(111), with a full layer of O in the places of the next N", "series": ["Adsorption of aromatic rings on TiN(111), with a full layer of O in the places of the next N, changing the ring", "Adsorption of thiophene on TiN(111), changing how the surface is ended"], "definition": "The energy of the slab with one adsorbate, less those of the relaxed clean slab and the free adsorbate, so that a negative one means binding. It has no zero-point, thermal or spin–orbit term.", "method": "Plane-wave PAW DFT, with a dipole correction and Gaussian smearing of 0.2 eV, extrapolated to none. r²SCAN+rVV10 relaxed the slabs at a cutoff of 570 eV with a shifted 2×2 mesh, and their energies are single points with a shifted 3×3 mesh. rev-vdW-DF2 and vdW-DF2 each relaxed the lowest structure and its references again, with no search of its own (so a looser form may be lower in it) and with the slab scaled to its own lattice, at 510 eV (570 for vdW-DF2). The free adsorbate is in a box, at Γ with 0.01 eV of smearing, relaxed from a conformer that the learned potential OrbMol chose. The DFT code's cutoffs are the middle of a smooth edge, and its single points have its search for lower electronic states. The slab's runs have no spin.", "slab": "The slab was cut from the bulk crystal, with 7 atomic layers, of which 4 are Ti. The lowest 3 are held at the bulk's places. A held layer of O covers its back. Its cell has 48 Ti, 36 N and 24 O, and one adsorbate on one side, which is 1.08 per nm².", "search": "The learned potential PET-MAD with D3 and another learned potential proposed poses from 240 starts and 60 further moves. DFT took a few steps in 10 trials, and went on to relax 5. The search was for the whole molecule, and didn't look for its reactions, whose products may lie much lower. Starts were put in contact, so a barrier may lie between the gas and a structure here.", "known_errors": "This sort of face wasn't checked against measurements. On others r²SCAN+rVV10 mostly bound small adsorbates too strongly, with mean errors of 23% for atoms, radicals and CO on bare metals, 31% for other molecules there and 41% on bare conducting compounds. Against the RPA on its own structures, on Cu, Ru, Mo and TiN, r²SCAN+rVV10 bound molecules more strongly by 0.42 eV on average (44%, in 38 cases), and atoms and radicals by 0.45 eV (12%, in 17). rev-vdW-DF2 did so by 21% and 13%. In 70 random cases, two searches that were at least as thorough as this one differed by over 0.05 eV in five (by up to 1.2 eV, or about 50%), and in a sixth only one of them found a minimum with the molecule whole. So a lower structure is missed in a few per cent or more. In 25 cases, 1.3 to 2 times the area moved the energy by 0.02 eV on average (1%), and 0.19 at most. On ten metallic faces two more held layers moved CO's and O's energies by 0.06 eV on average (2%), and by 0.13 at most.", "notes": ["The full, ordered layer is an idealised ending."], "adsorption_energy_eV": {"r²SCAN+rVV10": -0.48, "rev-vdW-DF2": -0.41}, "in_r²SCAN+rVV10": {"geometry": {"about": "A bond here is a distance within 0.4 Å of the sum of two covalent radii, or 0.3 Å with H.", "binding": "No atom of it is within bonding distance of the surface, and it has no ordinary hydrogen bond.", "pair_that_comes_nearest_to_a_bond_ang": {"adsorbate S to surface Ti": 3.99}, "height_of_its_lowest_C_over_the_outermost_O_ang": 2.79, "largest_move_in_the_slab_but_for_H_ang": {"Ti": 0.03}, "shortest_distance_to_its_periodic_images_ang": 5.86}, "parts_of_the_energy_eV": {"straining_the_slab": 0.01, "straining_the_adsorbate": 0.0, "between_its_periodic_images_without_the_slab": 0.0, "joining_the_two_in_those_shapes": -0.49}, "rVV10's_term_within_the_whole_eV": -0.34, "bader_charges_e": {"net_on_the_adsorbate's_atoms": 0.06}, "dipole_of_the_free_adsorbate_debye": 0.51, "work_function_clean_and_covered_eV": [5.64, 5.49], "d_band_centre_of_the_clean_site_from_the_fermi_level_eV": {"Ti": 0.69}, "other_relaxed_structures": [{"binding": "4 of its C are each bonded to 1 Ti of the surface; its S is bonded to 1 Ti of the surface. Within the slab 3 Ti–N bonds opened.", "closest_bonds": ["adsorbate C (which had bonds to 2 C and 1 H) to surface Ti (which had 3 N and 3 O among its neighbours), 2.46 Å", "adsorbate C (which had bonds to 2 C and 1 H) to surface Ti (which had 3 N and 3 O among its neighbours), 2.46 Å"], "energy_from_the_same_zero_eV": -0.23}], "structure": {"about": "In Å, from the slab's nearest atom, with z along the outward normal.", "cell_ang": [[10.347, 0.0, 0.0], [-5.174, 8.961, 0.0], [0.0, 0.0, 30.0]], "adsorbate": ["C -1.75 0.19 2.79", "C -1.18 1.49 2.84", "C -2.12 2.47 2.95", "S -3.70 1.81 3.01", "C -3.12 0.21 2.88", "H -1.17 -0.72 2.70", "H -0.12 1.69 2.78", "H -1.98 3.54 3.00", "H -3.80 -0.62 2.86"], "nearest_atoms_of_the_slab": ["O 0.00 0.00 0.00", "O 0.00 2.99 0.00", "O -2.59 -1.50 0.00", "O -2.59 1.50 -0.02", "O -2.59 4.48 0.00", "O -5.18 0.00 0.00", "O -5.18 2.99 0.00", "Ti -1.72 0.01 -0.90", "O 0.00 -2.98 0.00", "Ti 0.87 1.51 -0.94", "O 2.58 1.50 0.00"]}}, "as_the_other_functionals_relaxed_it": {"rev-vdW-DF2": {"lattice_longer_by_percent": 0.1, "distance_from_its_S_to_Ti_ang": 4.03}, "vdW-DF2": {"lattice_longer_by_percent": 2.5, "distance_from_its_C_to_Ti_ang": 3.78, "note": "Relaxed again without the adsorbate, its slab ended 0.02 eV below its first form in this functional, and its energies count from that lower one."}}, "orbital_levels_from_the_vacuum_eV": {"about": "An empty level within 1.2 eV of the vacuum is left out.", "r²SCAN+rVV10": {"free_adsorbate": {"highest_filled": -6.04}}}, "runs_below": "They are those on the slab with its adsorbate, and any that ran out of memory. The references' had like inputs, and are left out with their warnings. The first steps were stopped after six on purpose, which the DFT code can call a failure.", "run_times": ["relaxations with a learned potential, and not DFT (117 atoms): 26 s on one shared H100.", "search for poses with the learned potential PET-MAD-S 1.6.0 and D3 (117 atoms): 1,338 s on 16 vCPUs (AMD EPYC).", "r²SCAN+rVV10 first steps from several poses in the DFT code, 3 runs (117 atoms): 423 to 838 s each on 8 vCPUs (AMD EPYC).", "r²SCAN+rVV10 relaxation, 5 runs (117 atoms): 90 to 1,516 s each on 8 vCPUs (AMD EPYC, Intel Xeon).", "run in the DFT code that needed more memory, 2 runs: 558 to 588 s each on 8 vCPUs (AMD EPYC).", "r²SCAN+rVV10 single point (117 atoms): 306 s on 16 vCPUs (AMD EPYC).", "r²SCAN+rVV10 single point, 3 runs (117 atoms): 489 to 609 s each on 8 vCPUs (AMD EPYC).", "rev-vdW-DF2 relaxation (117 atoms): 576 s on 8 vCPUs (AMD EPYC).", "rev-vdW-DF2 single point (117 atoms): 168 s on 8 vCPUs (Intel Xeon).", "vdW-DF2 relaxation (117 atoms): 757 s on 8 vCPUs (AMD EPYC).", "vdW-DF2 single point (117 atoms): 133 s on 8 vCPUs (AMD EPYC)."]}